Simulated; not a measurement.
{"step": "cyclo[CH2CH2CH2CHCHCH]* → chd* + H*", "abbreviations": {"chd": "1,3-cyclohexadiene, C6H8"}, "face": "Mo₅Si₃(110)", "about": "Part of a network of reactions for the thermal atomic layer deposition of Mo5Si3 on itself. The slab was cut from the crystal at rev-vdW-DF2's lattice (a = 9.661, c = 4.905 Å), and is 6.8 Å thick, with its lowest 39% of atoms held and Si outermost. In rev-vdW-DF2 it had the lowest surface energy of 18 endings of 3 low-index faces that aren't polar, each in its smallest cell, at chemical potentials midway between those of the film's equilibria with its two neighbouring solids. In rev-vdW-DF2's tests of this slab with Cl, CO and an adatom, a finer k-mesh than the energies' moved an energy of adsorption by up to 0.01 eV (0.7%), a wider cell (where the site was the same) by 0.010 eV (0.5%), and more held layers by 0.11 eV (5.8%), where the percentages are of those energies' mean size.", "method": "Plane-wave PAW DFT in our DFT code. rev-vdW-DF2 made the structures and vibrations, from starts that learned potentials proposed, and r²SCAN+rVV10, optB88-vdW and RPBE are single points on those structures. optB88-vdW is close kin to rev-vdW-DF2, so their agreement shows little, and RPBE has no dispersion, so it binds large fragments too weakly. A star marks what is adsorbed. Each fragment is alone in its cell on a clean face, where a film that grows is crowded and rough. Energies are electronic, with no zero-point energy unless they say so. The slab is Mo30Si24, with its lowest 21 atoms held, in a cell of 1.01 nm² by 25 Å, with a dipole correction. Its k-mesh is 2×2 shifted for structures and 3×3 for energies, which are extrapolated from a Gaussian smearing of 0.2 eV. Each energy had a search for lower electronic states. rev-vdW-DF2's also tested for a magnet, and the other methods have spin only where it found one. Wavenumbers are with the slab held still, so by the reduced mass the stretch of a bond to one of its atoms is too low, by up to about half where that atom is much the lighter. Reactants and products are each at their lowest found, and apart, from runs that aren't among those timed here. Atoms count as bonded within 1.22 times the sum of their covalent radii plus 0.1 Å, and hollows of different stacking aren't told apart.", "search": "The learned potential PET-MAD began 18 scans and 40 guesses with the bonds half made, and refined the lowest, which it also tried at 24 other places. Another learned potential climbed from 32 copies of the lowest tops. DFT tried 1 of the lowest paths, and a lower one may exist. Moves between sites and conformers are taken to be faster than the step. One calculator jumped between all these structures, which is the likely cause of any warning on its trajectory's energy.", "known_errors": ["Against 15 barriers of small molecules on Ru, Rh, Ir and NiAl, derived from measurements (three are those of functionals that match molecular beams, one of them RPBE), the mean absolute error was 0.41 eV (46% of the mean size) in rev-vdW-DF2, 0.50 (55%) in r²SCAN+rVV10, 0.35 (39%) in optB88-vdW and 0.16 (18%) in RPBE. On average rev-vdW-DF2 put the 7 from the gas 0.56 eV (77%) too low, the 5 splittings on the surface 0.29 eV (31%) too low and the 3 recombinations 0.28 eV (22%) too high. In rev-vdW-DF2, 29 differences between them of over 0.2 eV (0.87 on average) were 58% off, and 86% had the right sign. So rev-vdW-DF2 missed our pass mark (0.2 eV and 25%, with differences under 50% off and 85% right in sign). RPBE met it. Trends between faces are barely tested. No measured case had a halogen, a precursor or a large ligand, or was on Mo or a silicide.", "A random 162 steps were searched again on PET-MAD alone, about three times as hard and from another seed. In rev-vdW-DF2 its top was over 0.1 eV lower (about 14% of a typical barrier) in 24, and that much higher in 11. Only 10 of the lower ones were converged saddles that lead to the products, and those were at most 0.5 eV lower.", "As a test of the program alone, VASP made r²SCAN+rVV10 single points on the same structures for 1099 steps of smaller fragments without spin. Its barriers differed from our DFT code's by a mean 0.004 eV (0.6% of their mean size), and by at most 0.03."], "outcome": "The top is a saddle that was converged on DFT's forces, with a negative curvature along its mode. DFT relaxations from its two sides gave the structures before and after it. Those could stop at 0.05 eV/Å, so either may be a shelf and no true minimum.", "top_above_the_reactants_eV": {"rev-vdW-DF2": 0.6, "r²SCAN+rVV10": 0.58, "optB88-vdW": 0.69, "RPBE": 0.72, "range": "0.14 eV, 22% of their mean size (0.11 eV without RPBE)"}, "reaction_energy_eV": {"rev-vdW-DF2": -0.34, "r²SCAN+rVV10": -0.39, "optB88-vdW": -0.3, "RPBE": -0.2, "range": "0.19 eV, 62% of their mean size (0.09 eV without RPBE)", "signs": "agree"}, "rates": {"about": "By transition-state theory, at kT/h over the highest in free energy of the top and the two sides, with no tunnelling, diffusion or count of equivalent paths. Where two fragments meet, a constant is per site, and is to be multiplied by both coverages. The adsorbate's atoms vibrate harmonically on a rigid slab, with imaginary modes and those under 50 cm⁻¹ raised to that, which understates the entropy of what is loosely bound.", "°C": [200, 300, 400], "forward": {"rev-vdW-DF2_zero_point_change_to_the_top_eV": -0.13, "rev-vdW-DF2_prefactor_over_the_top_at_300_°C_per_s": "5.1e+12", "log10_rate_constant_per_s": {"rev-vdW-DF2": [7.6, 8.6, 9.2], "r²SCAN+rVV10": [7.9, 8.8, 9.4], "optB88-vdW": [6.7, 7.8, 8.6], "RPBE": [6.4, 7.5, 8.3], "range": [1.5, 1.3, 1.1], "range_without_RPBE": [1.2, 1.0, 0.8]}}, "backward": {"rev-vdW-DF2_zero_point_change_to_the_top_eV": -0.01, "rev-vdW-DF2_prefactor_over_the_top_at_300_°C_per_s": "4.2e+12", "log10_rate_constant_per_s": {"rev-vdW-DF2": [2.8, 4.5, 5.7], "r²SCAN+rVV10": [2.4, 4.2, 5.5], "optB88-vdW": [2.3, 4.1, 5.4], "RPBE": [3.0, 4.7, 5.9], "range": [0.7, 0.6, 0.5], "range_without_RPBE": [0.5, 0.4, 0.3]}}}, "in_rev-vdW-DF2": {"apart": {"cyclo[CH2CH2CH2CHCHCH]*": "C to 1 Si (×2); C to 1 Mo", "chd*": "C to 1 Si (×2); C to 1 Mo (×2)", "H*": "H to 2 Mo"}, "along_the_path": {"before": {"eV_against_the_top_on_the_structures_mesh": -0.04, "parting_C11–H13_Å": 1.23, "bonded": "C to 1 Si (×2); C to 1 Mo; H to 1 Mo; C to 1 Mo and 1 Si"}, "top": {"eV_against_the_top_on_the_structures_mesh": 0.0, "parting_C11–H13_Å": 1.45, "bonded": "C to 1 Si (×2); C to 1 Mo (×2); H to 2 Mo"}, "after": {"eV_against_the_top_on_the_structures_mesh": -0.59, "parting_C11–H13_Å": 2.77, "bonded": "C to 1 Si (×2); H to 2 Mo"}}, "at_the_top": {"bonds_to_the_slab_Å": {"C1–Si(s)": [1.9], "C3–Si(s)": [1.93], "C11–Mo(s)": [2.49], "H13–Mo(s)": [1.83, 2.14], "C14–Mo(s)": [2.4]}, "own_bonds_Å": {"C1–C3": 1.53, "C3–C5": 1.53, "C5–C8": 1.53, "C8–C11": 1.53, "C1–C14": 1.51, "C11–C14": 1.44}, "bader_charge_e": -1.45, "bader_charges_e": {"C1": -0.6, "C3": -0.58, "C5": 0.05, "C8": 0.04, "C11": -0.1, "C14": -0.2}, "work_function_eV": {"clean": 4.92, "with_it": 4.03}, "d_band_centre_of_the_bonded_atoms_when_clean_eV": -0.32, "largest_move_of_a_slab_atom_Å": 0.25, "wavenumbers_cm-1": "651i 115 139 180 209 256 306 426 450 512 548 655 668 733 801 860 871 886 909 976 1008 1036 1058 1065 1120 1137 1176 1208 1233 1263 1303 1315 1330 1377 1425 1433 1611 2899 2915 2931 2949 2956 2961 2983 3028", "structure_Å": "C1 0.00 0.00 1.78; H2 0.67 -0.19 2.63; C3 -0.83 1.28 1.90; H4 -0.19 2.11 2.26; C5 -2.03 1.08 2.83; H6 -2.56 2.03 2.98; H7 -1.64 0.77 3.82; C8 -3.01 0.02 2.31; H9 -3.62 -0.37 3.14; H10 -3.72 0.49 1.61; C11 -2.31 -1.17 1.64; H12 -2.70 -2.15 1.96; H13 -3.04 -1.42 0.42; C14 -0.89 -1.17 1.44; H15 -0.38 -2.14 1.48; Si(s) 0.76 -0.04 0.04; Si(s) -1.24 1.65 0.06; Mo(s) -1.77 -0.88 -0.78; Mo(s) -3.63 -2.85 -1.05"}}, "run_times": ["a search for a fragment's poses with the learned potential PET-MAD (69 atoms): 487 s on 16 vCPUs (AMD EPYC).", "a search for a step's saddles with the learned potential PET-MAD (69 atoms): 983 s on 16 vCPUs (AMD EPYC).", "rev-vdW-DF2 search for a saddle and its ends in our DFT code, with the learned potential PET-MAD choosing the steps (69 atoms): 336 s on 16 vCPUs (AMD EPYC).", "rev-vdW-DF2 relaxation of a slab in our DFT code (54 atoms): 20 s on 16 vCPUs (AMD EPYC).", "rev-vdW-DF2 single point on a slab in our DFT code, with a search for lower electronic states, 3 runs (54 to 69 atoms): 17 to 147 s each on 16 vCPUs (AMD EPYC, Intel Xeon).", "r²SCAN+rVV10 single point on a slab in our DFT code, with a search for lower electronic states, 2 runs (54 to 69 atoms): 51 to 100 s each on 16 vCPUs (AMD EPYC).", "optB88-vdW single point on a slab in our DFT code, with a search for lower electronic states, 2 runs (54 to 69 atoms): 41 to 43 s each on 16 vCPUs (AMD EPYC, Intel Xeon).", "RPBE single point on a slab in our DFT code, with a search for lower electronic states, 2 runs (54 to 69 atoms): 41 to 43 s each on 16 vCPUs (Intel Xeon).", "searches for saddles and their ends with a learned potential, and not DFT (69 atoms): 19 s on one shared H100.", "rev-vdW-DF2 force constants of an adsorbate by finite differences in our DFT code, 3 runs (69 atoms): 295 to 693 s each on 16 vCPUs (AMD EPYC, Intel Xeon)."]}